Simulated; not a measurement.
{"formula": "NaNiAsO4", "space_group": "R-3", "property": "effective masses", "method": {"name": "r²SCAN+U without spin–orbit coupling or phonons, as the bare bands' conductivity masses, averaged over each edge's carriers at 300 K", "program": "The DFT code and BoltzTraP2 26.3.1"}, "notes": ["A carrier's mass is the harmonic mean over directions.", "The distance to the next band is the least at one k-point, among the states within 0.1 eV of the edge.", "The masses are averaged over magnetic domains.", "The moments are held in their order, which a real crystal may have lost at 300 K. Another order, even of nearly the same energy, can halve or double a heavy mass.", "These masses can depend strongly on the U, and with the same U two codes differed by a quarter in one of our tests. Real carriers in such a crystal may hop as small polarons, which are left out.", "The remaining notes are on the crystal's structure and ground state.", "In our tests on oxides of divalent Mn or Ni, the gap in r²SCAN with a U was mostly too narrow, by up to 1.8 eV.", "r²SCAN+U can choose the wrong magnetic order, or give one to a crystal that really has none."], "caution": "Some of these results are doubtful; see the notes after them.", "structure": {"cell": {"a": 4.955, "c": 26.396}, "sites": [["Na", "6c", 0, 0, 0.2129], ["Ni", "6c", 0, 0, 0.3357], ["As", "6c", 0, 0, 0.0664], ["O", "6c", 0, 0, 0.129], ["O", "18f", -0.0007, 0.3434, 0.3791]], "relaxed_in": "r²SCAN+U (U = 2.4 eV on Ni)", "starting_structure": "a calculated one from the Materials Project"}, "values": {"electron_mass_mₑ": 0.46, "electron_masses_by_direction_mₑ": {"in the ab plane": 0.42, "along c": 0.55}, "electron_density_of_states_mass_mₑ": 0.45, "effective_density_of_conduction_states_at_300_K_per_cm3": 7.7e+18, "distance_to_the_next_conduction_band_of_its_spin_eV": 0.58, "hole_mass_mₑ": 11, "hole_masses_by_direction_mₑ": {"in the ab plane": 9.3, "along c": 21}, "hole_density_of_states_mass_mₑ": 11, "effective_density_of_valence_states_at_300_K_per_cm3": 9.1e+20, "distance_to_the_next_valence_band_of_its_spin_eV": 0.0}, "ground_state": {"method": "r²SCAN+U", "program": "dft", "energy_above_hull_meV_per_atom": 0, "magnetic_order": "antiferromagnetic"}, "notes_on_the_results": {"notes": ["The magnetic cell is twice as large as the crystal's primitive cell. That folds the bands, so the next band can be the same one, brought from another wavevector."], "on_the_method": {"known_error": "We have no test on magnets or on bands as narrow as its holes', whose masses depend strongly on the functional and the U, and whose real carriers often hop as small polarons."}}, "run_times": {"this_property": ["r²SCAN+U single point with band energies, 6 runs (28 atoms, 128 k-points, spin-polarised): from 31 s (bands at 1 k-point) to 1.8 min (bands at 320 k-points) on 16 vCPUs (AMD EPYC), summing to 7.2 min.", "BoltzTraP2, band interpolation and Boltzmann transport (28 atoms, 14 bands, 501 irreducible k-points): 13 s on 4 vCPUs (AMD EPYC).", "Together these used 1.9 vCPU-hours."]}}